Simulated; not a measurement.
{"formula": "UNiB4", "space_group": "I4/mmm", "property": "relaxed structure and formation energy", "method": {"name": "r²SCAN", "program": "dft", "known_error": "On compounds of Pa to Cm in our tests, with or without rVV10, it missed over 50 measured formation enthalpies by 0.07 to 0.08 eV per atom and 147 volumes by 2.2% on average."}, "notes": ["A learned potential took the relaxation's first steps, and DFT finished it. No distortion of lower symmetry was looked for, except any that an order of spins or orbitals brings, so the crystal may be unstable against one.", "The values with spin–orbit coupling rest on a further run, with no atom moved and the spins started along c. All the others leave it out. With Pa to Cm we haven't tested the coupling's effect on the formation energy, which can differ much between functionals.", "The hull is built from a list of measured and predicted phases of these elements, in the same method. Most of those were relaxed by a learned potential and then loosely by DFT, which in a few left the potential's cell as it was.", "In our tests the cohesive energies of 22 transition metals missed by 0.4 eV per atom on average, and a compound carries its elements' errors in proportion.", "In our tests the cohesive energies of Th to Cm missed by up to 1 eV per atom.", "The states at the Fermi level are averaged over about 0.1 eV.", "A label such as U1 counts that element's sites, in the structure's order.", "A partly filled 5f shell has several states in r²SCAN, and a calculation can end in one that is up to 0.1 eV per atom above the lowest, with another gap and another ranking of the magnetic orders. In our tests, r²SCAN's volumes for metals with moments on uranium ran from 4% too small to 7% too large.", "The moments on uranium are the spins alone, without the orbital moment, which opposes the spin and is usually as large or larger. The real moments on uranium, and their order, may be quite different, and in many such metals they vanish.", "Uranium has no stable isotope, so this crystal is radioactive.", "DFT can miss strong correlation in the 5f bands of uranium, so the real states at the Fermi level may be quite different.", "r²SCAN can give a metal moments that are too large, or that the real one lacks, and can choose the wrong order."], "caution": "Some of these results are doubtful; see the notes after them.", "structure": {"cell": {"a": 7.499, "c": 8.511}, "sites": [["U", "4d", 0, 0.5, 0.25], ["U", "4e", 0, 0, 0.3021], ["Ni", "8i", 0.2254, 0, 0], ["B", "16l", 0.2244, 0.3887, 0], ["B", "16m", 0.2307, 0.2307, 0.1539]], "relaxed_in": "r²SCAN", "before_relaxation": {"source": "a calculated one from the Materials Project", "space_group": "I4/mmm", "cell": {"a": 7.501, "c": 8.525}, "sites": [["U", "4d", 0, 0.5, 0.25], ["U", "4e", 0, 0, 0.2996], ["Ni", "8i", 0.2258, 0, 0], ["B", "16l", 0.2242, 0.3888, 0], ["B", "16m", 0.2309, 0.2309, 0.1534]]}}, "values": {"formation_energy_eV_per_atom": -0.531, "energy_above_hull_meV_per_atom": 0, "cohesive_energy_eV_per_atom": 6.34, "band_gap_eV": 0.0, "states_at_fermi_level_per_eV_per_atom": 0.49, "unenhanced_sommerfeld_coefficient_mJ_per_K2_per_mol_of_atoms": 1.16, "density_g_per_cm3": 9.44, "volume_Å3_per_atom": 9.97, "magnetic_order": "antiferromagnetic", "kind_of_order_is_decided_in_this_method": true, "net_moment_μB_per_formula_unit": 0.0, "formation_energy_with_spin_orbit_eV_per_atom": -0.542, "band_gap_with_spin_orbit_eV": 0.0, "states_at_fermi_level_with_spin_orbit_per_eV_per_atom": 0.54, "dimensions_of_bonding": 3, "is_polar": false, "nearest_neighbours_Å": {"B–B": 1.67, "Ni–B": 2.08, "U–B": 2.75}, "neighbours": {"U1": "16 B (8 at 2.78 and 8 at 2.84 Å), 4 Ni at 2.96 Å and 4 U at 3.78 Å", "U2": "16 B (4 at 2.75, 8 at 2.79 and 4 at 2.88 Å), 4 Ni at 3.08 Å and 5 U (1 at 3.37 and 4 at 3.78 Å)", "Ni": "6 B (2 at 2.08 and 4 at 2.17 Å), 2 Ni at 2.39 Å and 4 U (2 at 2.96 and 2 at 3.08 Å) [2 more B at 2.92 Å]", "B1": "4 B (1 at 1.67, 1 at 1.74 and 2 at 1.77 Å), 1 Ni at 2.08 Å and 4 U (2 at 2.79 and 2 at 2.84 Å)", "B2": "3 B (1 at 1.69 and 2 at 1.77 Å), 2 Ni at 2.17 Å and 4 U (1 at 2.75, 2 at 2.78 and 1 at 2.88 Å)"}, "lowest_mixture_of_other_formulas": [{"formula": "UB4", "space_group": "P4/mbm", "share_of_atoms": 0.694, "formation_energy_eV_per_atom": -0.564, "structure_is_from": "the Materials Project"}, {"formula": "UNi12B6", "space_group": "R-3m", "share_of_atoms": 0.264, "formation_energy_eV_per_atom": -0.344, "structure_is_from": "Alexandria"}, {"formula": "UB2", "space_group": "P6/mmm", "share_of_atoms": 0.042, "formation_energy_eV_per_atom": -0.597, "structure_is_from": "the Materials Project"}], "energy_above_that_mixture_meV_per_atom": -24}, "notes_on_the_results": {"notes": ["The formation energy is relative to α-U, ferromagnetic fcc Ni and α-rhombohedral B.", "Learned potentials relaxed some other structures of this formula and put them higher, and DFT didn't calculate them, so one may still be lower. The nearest is in space group Pbam, and is estimated to lie about 55 meV per atom higher.", "The relaxed crystal is itself among the listed phases, one from the Materials Project, and the Materials Project or the COD lists a sample in its space group.", "In its magnetic order, a distortion shifts atoms by up to 0.01 Å, which is averaged out in the structure that is given."]}, "run_times": {"relaxation_and_ground_state": ["The learned potential PET-OMat, first guess at the structure, which DFT may not use (24 atoms): 7 s on 4 vCPUs (Intel Xeon).", "r²SCAN single point, 2 runs (24 atoms): 34 s (192 k-points, light settings) and 39 s (45 k-points, spin-polarised) on 4 vCPUs (AMD EPYC).", "r²SCAN single point, 27 runs (spin-polarised): from 32 s (24 atoms, 6×6×6 k-mesh, light settings) to 15 min (48 atoms, 108 k-points, light settings) on 16 vCPUs (AMD EPYC), summing to 81 min.", "r²SCAN relaxation, 6 runs (spin-polarised): from 3.1 min (24 atoms, 192 k-points, 8 steps) to 10 min (48 atoms, 96 k-points, 6 steps) on 16 vCPUs (AMD EPYC), summing to 41 min.", "r²SCAN single point with band energies (48 atoms, 192 k-points, bands at 126 k-points, spin-polarised): 5.9 min on 16 vCPUs (AMD EPYC).", "r²SCAN single point with density of states (48 atoms, 54 k-points, 432-point k-mesh for the density of states, spin-polarised): 2.1 min on 16 vCPUs (AMD EPYC).", "r²SCAN+SOC single point with density of states (48 atoms, 54 k-points, 432-point k-mesh for the density of states): 56 min on 16 vCPUs (AMD EPYC).", "Together these used 50 vCPU-hours."]}}